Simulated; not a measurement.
{"formula": "In2Ga3", "space_group": "R-3m", "property": "optical response and colour of a metal", "method": {"name": "r²SCAN", "program": "dft", "known_error": "In our tests on 21 metals, its reflectance near 633 nm missed the measured one by 4 percentage points in the median, but by 19 to 28 in copper, TiN and AuAl₂, and in an earlier test by 38 in VN."}, "notes": ["The spectrum is that of independent particles, without local fields or spin–orbit coupling. The free electrons' damping isn't calculated, but taken as 0.1 eV. The transitions between bands are smeared by 0.1 eV, and their lifetimes, which would smooth peaks and dips, are left out.", "A reflectance is a flat surface's at normal incidence, and the colour is that of its mirror reflection in daylight. They and ε are means over polarisations. The film is free-standing and has that mean ε, and the sunlight is AM1.5G. The sphere is far smaller than the wavelength, and a value for a range is a mean over photon energy. The dip is the lowest clear local minimum from 390 to 750 nm, and its place is only rough.", "The lowest plasmon is taken as the first energy at which ε₁ rises through zero with an ε₂ under 2, or under 5 if that zero is sharp. The strongest peak of energy loss can lie far higher. Over 8 eV ε₁ often grazes zero, so the plasmon can be many eV wide, and another zero could have counted. Its energy hasn't been tested against measurement."], "values": {"unscreened_plasma_energy_of_free_electrons_eV": 9.61, "least_unscreened_plasma_energy_over_polarisations_eV": 8.5, "polarisation_of_plasmon_and_onset": "across c", "lowest_plasmon_eV": 12.36, "interband_onset_eV": null, "reflectance_percent": {"450 nm": 86, "550 nm": 82, "633 nm": 83, "650 nm": 83}, "permittivity_at_633_nm": {"ε1": -35, "ε2": 29}, "dip_in_reflectance": {"wavelength_nm": 570, "reflectance_percent": 82}, "interband_ε2": {"0.5 eV": 73, "0.75 eV": 62, "1 eV": 38, "1.25 eV": 41, "1.5 eV": 42, "2 eV": 27, "3 eV": 8.2, "5 eV": 1.3}, "plasmonic_quality_−ε1/ε2_at_633_nm": 1.2, "colour_CIELAB": {"L*": 93, "a*": 0, "b*": -2, "C*": 2}, "sunlight_absorbed_by_an_opaque_piece_percent": 15, "daylight_through_a_10_nm_film_percent": 10, "width_of_hyperbolic_range_eV": 0.0, "absorption_of_a_small_sphere_in_water_um2_per_um3": {"400 to 700 nm": 4.7, "700 to 1350 nm": 1.5}, "mean_interband_ε2_from_800_to_2500_nm": 51}, "structure": {"cell": {"a": 3.536, "c": 30.176}, "sites": [["In", "6c", 0, 0, 0.2059], ["Ga", "3a", 0, 0, 0], ["Ga", "6c", 0, 0, 0.3915]], "relaxed_in": "r²SCAN", "starting_structure": "a calculated one from the Alexandria database"}, "ground_state": {"method": "r²SCAN", "program": "dft", "energy_above_hull_meV_per_atom": 77, "magnetic_order": "none"}, "notes_on_the_results": {"notes": ["The free electrons' plasma energy is 9.61 eV (10.1 across c and 8.5 along c). The plasmon is given for light polarised across c, where the crystal conducts best. With the transitions between bands, the lowest plasmon lies at 12.36 eV, where that polarisation's ε₁ rises through zero and ε₂, with the free electrons' part, is 0.15.", "For light polarised across c, the ε₂ of the transitions between bands is already over 1 at 0.3 eV, the lowest energy that is looked at, so no onset is given. A clear window, in which it stays under 1 just above the plasmon, is looked for only where the plasmon lies under 5 eV.", "At 633 nm, depending on the polarisation, it reflects 84% across c and 80% along c, a contrast of 4 points.", "The absorption of a small sphere of it in water has no strong, clear peak between 0.5 and 5 eV, but rises to 50 μm² per μm³ by 5 eV. The sphere's plasmon needs ε₁ near −3.5 and a small ε₂."]}, "run_times": {"this_property": ["r²SCAN single point with independent-particle optics (5 atoms, 675 k-points, 67 bands, k·p interpolation between the k-points): 47 s on 4 vCPUs (Intel Xeon)."]}}